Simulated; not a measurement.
{"formula": "Y2Sc3S4", "space_group": "P-3m1", "property": "optical response and colour of a metal", "method": {"name": "r²SCAN", "program": "dft", "known_error": "In our tests on 21 metals, its reflectance near 633 nm missed the measured one by 4 percentage points in the median, but by 19 to 28 in copper, TiN and AuAl₂, and in an earlier test by 38 in VN."}, "notes": ["The spectrum is that of independent particles, without local fields or spin–orbit coupling. The free electrons' damping isn't calculated, but taken as 0.1 eV. The transitions between bands are smeared by 0.1 eV, and their lifetimes, which would smooth peaks and dips, are left out.", "A reflectance is a flat surface's at normal incidence, and the colour is that of its mirror reflection in daylight. They and ε are means over polarisations. The film is free-standing and has that mean ε, and the sunlight is AM1.5G. The sphere is far smaller than the wavelength, and a value for a range is a mean over photon energy.", "The lowest plasmon is taken as the first energy at which ε₁ rises through zero with an ε₂ under 2, or under 5 if that zero is sharp. The strongest peak of energy loss can lie far higher. Over 8 eV ε₁ often grazes zero, so the plasmon can be many eV wide, and another zero could have counted. Its energy hasn't been tested against measurement."], "structure": {"cell": {"a": 3.736, "c": 15.184}, "sites": [["Y", "2d", "1/3", "2/3", 0.2099], ["Sc", "1a", 0, 0, 0], ["Sc", "2d", "1/3", "2/3", 0.5853], ["S", "2c", 0, 0, 0.3193], ["S", "2d", "1/3", "2/3", 0.9023]], "relaxed_in": "r²SCAN", "starting_structure": "a calculated one from the Alexandria database"}, "values": {"unscreened_plasma_energy_of_free_electrons_eV": 2.93, "least_unscreened_plasma_energy_over_polarisations_eV": 2.65, "polarisation_of_plasmon_and_onset": "along c", "lowest_plasmon_eV": 18.28, "interband_onset_eV": null, "reflectance_percent": {"450 nm": 33, "550 nm": 50, "633 nm": 60, "650 nm": 61}, "permittivity_at_633_nm": {"ε1": -5.7, "ε2": 6.9}, "interband_ε2": {"0.5 eV": 121, "0.75 eV": 40, "1 eV": 18, "1.25 eV": 13, "1.5 eV": 11, "2 eV": 6.4, "3 eV": 4.0, "5 eV": 4.6}, "plasmonic_quality_−ε1/ε2_at_633_nm": 0.83, "colour_CIELAB": {"L*": 76, "a*": 4, "b*": 19, "C*": 20}, "sunlight_absorbed_by_an_opaque_piece_percent": 39, "daylight_through_a_10_nm_film_percent": 56, "width_of_hyperbolic_range_eV": 0.0, "absorption_of_a_small_sphere_in_water_um2_per_um3": {"400 to 700 nm": 42, "700 to 1350 nm": 8.0}, "mean_interband_ε2_from_800_to_2500_nm": 31}, "ground_state": {"method": "r²SCAN", "program": "dft", "energy_above_hull_meV_per_atom": 33, "magnetic_order": "none"}, "notes_on_the_results": {"notes": ["The free electrons' plasma energy is 2.93 eV (2.6 across c and 3.4 along c). The plasmon is given for light polarised along c, where the crystal conducts best. That polarisation's ε₁ first rises through zero at 3.07 eV, but with an ε₂ of 3.4 that is too damped to count as a plasmon. With such a loss a zero counts only if its width is under a fifth of its energy, and this one's width is 2.59 eV. The lowest zero that is sharp, or has little loss, is the plasmon at 18.28 eV.", "For light polarised along c, the ε₂ of the transitions between bands is already over 1 at 0.3 eV, the lowest energy that is looked at, so no onset is given. A clear window, in which it stays under 1 just above the plasmon, is looked for only where the plasmon lies under 5 eV.", "At 633 nm, depending on the polarisation, it reflects 57% across c and 66% along c, a contrast of 8 points by the unrounded values.", "Between 0.5 and 5 eV, a small sphere of it in water absorbs with its most prominent peak at 2.36 eV, where its cross-section for each volume is 51 μm² per μm³ and ε is −2.4 + 3.8i. The sphere's plasmon needs ε₁ near −3.5 and a small ε₂."]}, "run_times": {"this_property": ["r²SCAN single point with independent-particle optics (9 atoms, 432 k-points, 119 bands, k·p interpolation between the k-points): 71 s on 4 vCPUs (AMD EPYC)."]}}